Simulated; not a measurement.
{"formula": "ScAgGe", "space_group": "Pnma", "property": "electric field gradients and quadrupole couplings", "method": {"name": "r²SCAN", "program": "dft", "known_error": "In our tests on 74 crystals, 83 quadrupole couplings of various elements lay typically 10% from the measured ones, and within 25% four times in five, though small ones can be far off."}, "notes": ["The gradients are for atoms at rest. Vzz is the tensor's principal value of largest size. A coupling is the size of eQVzz/h, for the isotope's tabulated quadrupole moment Q (Stone, IAEA, INDC(NDS)-0833, 2021)."], "caution": "Some of these results are doubtful; see the notes after them.", "structure": {"cell": {"a": 6.835, "b": 4.07, "c": 7.944}, "sites": [["Sc", "4c", 0.0358, 0.25, 0.1814], ["Ag", "4c", 0.137, 0.25, 0.5558], ["Ge", "4c", 0.2362, 0.25, 0.872]], "relaxed_in": "r²SCAN", "starting_structure": "a calculated one from the Open Quantum Materials Database"}, "values": {"sites": {"Sc": {"Vzz_1e21_V_per_m2": 1.07, "asymmetry": 0.75, "Vzz_axis": "at 63° to its shortest bond (to Ge)", "isotope": "45Sc", "quadrupole_coupling_size_MHz": 5.69, "highest_NQR_line_MHz": 1.15}, "Ag": {"Vzz_1e21_V_per_m2": -2.02, "asymmetry": 0.61}, "Ge": {"Vzz_1e21_V_per_m2": 8.12, "asymmetry": 0.19, "isotope": "73Ge", "quadrupole_coupling_size_MHz": 38.5, "highest_NQR_line_MHz": 6.39}}}, "ground_state": {"method": "r²SCAN", "program": "dft", "energy_above_hull_meV_per_atom": 8, "magnetic_order": "none"}, "notes_on_the_results": {"notes": ["At Ag and Ge, a coarser mesh of k-points may change the gradient by up to a quarter, or by 0.04 × 10²¹ V/m² where it is small.", "The remaining notes are on the crystal's structure and ground state.", "The crystal lies 8 meV per atom above another structure of this formula, one from the Materials Project in space group P-62m.", "The ground state's bands, in r²SCAN, touch or overlap only slightly, and that functional can close a real gap."]}, "run_times": {"this_property": ["r²SCAN single point with electric field gradients (12 atoms, 840 k-points): 33 s on 16 vCPUs (Intel Xeon).", "r²SCAN single point with electric field gradients (12 atoms, 400 k-points): 67 s on 4 vCPUs (Intel Xeon).", "Together these used 13 vCPU-minutes."]}}